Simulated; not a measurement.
{"formula": "Tl2HfSnS5", "space_group": "Cmc2_1", "property": "electric field gradients and quadrupole couplings", "method": {"name": "r²SCAN+rVV10", "program": "dft", "known_error": "In our tests on 74 crystals, 83 quadrupole couplings of various elements lay typically 10% from the measured ones, and within 25% four times in five, though small ones can be far off."}, "notes": ["The gradients are for atoms at rest. Vzz is the tensor's principal value of largest size. A coupling is the size of eQVzz/h, for the isotope's tabulated quadrupole moment Q (Stone, IAEA, INDC(NDS)-0833, 2021). A site's number counts its element's sites in the structure's order.", "Spin–orbit coupling is left out, which can move the gradients at and beside Tl, Hf and Sn. In our tests it moved some heavy elements' by next to nothing, and Bi's in Bi₂Se₃ by over half.", "We haven't compared a gradient at Tl1 and Tl2 with measurement, so the known error doesn't cover it.", "The remaining notes are on the crystal's structure and ground state.", "Without spin–orbit coupling, a narrow gap in r²SCAN+rVV10 of a compound of Sb, Te, Hg or Tl can be too wide as well as too narrow."], "caution": "Some of these results are doubtful; see the notes after them.", "structure": {"cell": {"a": 3.766, "b": 17.974, "c": 13.831}, "sites": [["Tl", "4a", 0, 0.1252, 0], ["Tl", "4a", 0, 0.1403, 0.3512], ["Hf", "4a", 0, 0.2154, 0.6442], ["Sn", "4a", 0, 0.447, 0.2497], ["S", "4a", 0, 0.0482, 0.6356], ["S", "4a", 0, 0.2974, 0.0273], ["S", "4a", 0, 0.3122, 0.2766], ["S", "4a", 0, 0.3444, 0.6663], ["S", "4a", 0, 0.4902, 0.8947]], "relaxed_in": "r²SCAN+rVV10", "starting_structure": "a calculated one from the Alexandria database"}, "values": {"sites": {"Tl1": {"Vzz_1e21_V_per_m2": -10.5, "asymmetry": 0.42}, "Tl2": {"Vzz_1e21_V_per_m2": 6.58, "asymmetry": 0.69}, "Hf": {"Vzz_1e21_V_per_m2": 8.35, "asymmetry": 0.61, "isotope": "177Hf", "quadrupole_coupling_size_MHz": 680, "highest_NQR_line_MHz": 140}, "Sn": {"Vzz_1e21_V_per_m2": -15.3, "asymmetry": 0.12}, "S1": {"Vzz_1e21_V_per_m2": -12.0, "asymmetry": 0.51, "Vzz_axis": "at 85° to its shortest bond (to Sn)", "isotope": "33S", "quadrupole_coupling_size_MHz": 20.1, "highest_NQR_line_MHz": 10.5}, "S2": {"Vzz_1e21_V_per_m2": -1.12, "asymmetry": 0.04, "Vzz_axis": "at 62° to its shortest bond (to Hf)", "isotope": "33S", "quadrupole_coupling_size_MHz": 1.88, "highest_NQR_line_MHz": 0.939}, "S3": {"Vzz_1e21_V_per_m2": 9.17, "asymmetry": 0.32, "Vzz_axis": "towards a neighbouring Sn", "isotope": "33S", "quadrupole_coupling_size_MHz": 15.4, "highest_NQR_line_MHz": 7.82}, "S4": {"Vzz_1e21_V_per_m2": 4.09, "asymmetry": 0.98, "isotope": "33S", "quadrupole_coupling_size_MHz": 6.87, "highest_NQR_line_MHz": 3.95}, "S5": {"Vzz_1e21_V_per_m2": 17.8, "asymmetry": 0.2, "Vzz_axis": "towards a neighbouring Sn", "isotope": "33S", "quadrupole_coupling_size_MHz": 29.9, "highest_NQR_line_MHz": 15.1}}}, "ground_state": {"method": "r²SCAN+rVV10", "program": "dft", "energy_above_hull_meV_per_atom": 59, "magnetic_order": "none"}, "notes_on_the_results": {"notes": ["By Löwdin's projections, S1's p orbital along the axis of Vzz holds 1.74 electrons, and the two across it 1.41 each on average; S3's p orbital along the axis of Vzz holds 1.39 electrons, and the two across it 1.64 each on average; S5's p orbital along the axis of Vzz holds 1.25 electrons, and the two across it 1.66 each on average. These counts move charge from anions to cations, so they compare only between sites with like neighbours, and to about 0.03 electron. In our tests such counts followed large changes of a gradient, but not always those of about 10%.", "Where the asymmetry is near 1, Vzz's sign and axis say little."]}, "run_times": {"this_property": ["r²SCAN+rVV10 single point with electric field gradients (18 atoms, 120 k-points): 30 s on 16 vCPUs (Intel Xeon).", "r²SCAN+rVV10 single point (18 atoms, 120 k-points): 41 s on 16 vCPUs (Intel Xeon).", "Together these used 19 vCPU-minutes."]}}